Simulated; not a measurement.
{"material": "amorphous Hf₅₂La₄₀Al₈ oxide", "family": "amorphous high-κ oxides", "design": {"base": "Hf", "second": "La", "second_percent": 40, "third": "Al", "third_percent": 8, "fourth": null, "fourth_percent": 0, "nitrogen": 0}, "nominal_atomic_percent": {"Al": 2.9, "Hf": 18.84, "La": 14.49, "O": 63.77}, "method": "One cell of this glass, which learned potentials quenched from the melt and DFT then relaxed. One cell's values scatter about the glass's. Springs kept the hot anions from pairing. So fast a quench leaves more disorder than a real glass has, and the composition may really crystallise or unmix. VASP then calculated the cells in r²SCAN+rVV10 at one k-point, without spin. A cell counts as relaxed if no force is over 0.15 eV/Å. A learned potential proposes how the ions follow a strain or a field, and directions in which it slides are pinned. That can leave one cell's modulus a fifth too high. The moduli are Voigt's averages, an upper bound. Neighbours are counted within 1.32 times the cation's usual distance to its three nearest anions, and their means are over the cations. The mean bond length averages each kind of bond's median. The formation energy is from the elements' crystals and molecules, whose runs had their own cutoff and k-meshes, with no correction. The electrons' responses are plain r²SCAN's. The spectrum is of independent electrons on a finer mesh, with the empty bands raised by HSE06's shift. Tauc's line is fitted where α is 30,000 to 200,000 per cm, and no gap is given where it ends well below the cells' lowest transitions. The index is at 633 nm, from ε∞ in a finite field, with that spectrum's dispersion.", "check_against_measurements": {"summary": "Against measurements on dense films and bulk glasses of oxides and oxynitrides, this method's mean error, and its root-mean-square error in a change, were: density 1% low and 5% (45 cases); Young's modulus 18% low and 21% (29 cases); index 1% high and 3% (34 cases); dielectric constant κ 3% low and 37% (76 cases); Tauc gap 13% low and 23% (31 cases, and 1 with no value). Over amorphous materials of all sorts, they were 1% high and 2% for 50 bond lengths, and 1% high and 13% for 53 coordination numbers. No formation energy or thermal conductivity was compared.", "properties": {"density": {"bar": "met", "least_change_taken_as_resolved": "12%"}, "Young's modulus": {"bar": "missed, with an error in a change of 21% (23% among films), against a bar of 11% and 64% for predicting no change", "least_change_taken_as_resolved": "26%"}, "refractive index": {"bar": "missed, with an error in a change of 4.1% among films, against a bar of 3.5% and 19% for predicting no change", "least_change_taken_as_resolved": "7%"}, "dielectric constant κ": {"bar": "missed, with an error in a change of 37% (45% among films), against a bar of 15% and 90% for predicting no change", "least_change_taken_as_resolved": "57%"}, "Tauc gap": {"bar": "missed, with an error in a change of 23%, against a bar of 9% and 39% for predicting no change", "least_change_taken_as_resolved": "26%"}, "mean bond length": {"bar": "missed, with an error in a change of 2.7% among films, against a bar of 2% and 22% for predicting no change", "least_change_taken_as_resolved": "4%"}, "mean coordination number": {"bar": "missed, with an error in a change of 13% (15% among films), against a bar of 10% and 69% for predicting no change", "least_change_taken_as_resolved": "17%"}}}, "known_limit": "In the comparison with measurements, five of nine films with much La or Zr had a calculated κ of 1.6 to 1.8 times the measured one, though two of LaLuO₃ had a third too little. So a rise in κ that comes from adding either may not be real.", "atoms_in_the_cell": {"Al": 3, "Hf": 19, "La": 15, "O": 65}, "density_g_per_cm3": 7.428, "youngs_modulus_gpa": 92.631, "mean_coordination": 6.243, "mean_bond_length_angstrom": 2.249, "formation_energy_ev_per_atom": -3.708, "static_dielectric_constant": 20.131, "refractive_index": 2.023, "tauc_gap_ev": 5.35, "bulk_modulus_gpa": 94.204, "shear_modulus_gpa": 34.664, "electronic_dielectric_constant": 3.978, "hse06_gap_between_levels_at_gamma_ev": 5.057, "failures": [], "structure_from_the_learned_potential": {"cubic_cell_side_angstrom": 11.406, "positions_angstrom": {"Al": [[1.764, 9.609, 9.575], [9.524, 8.482, 8.34], [2.599, 8.088, 4.66]], "Hf": [[4.21, 5.19, 4.79], [5.78, 4.574, 7.55], [1.993, 0.951, 8.012], [6.285, 11.398, 2.307], [1.863, 7.044, 0.052], [10.912, 4.874, 0.434], [8.036, 8.991, 3.494], [6.856, 9.76, 8.401], [4.446, 1.788, 0.105], [5.031, 5.061, 10.477], [1.339, 1.261, 11.269], [5.502, 1.469, 8.383], [11.39, 2.151, 5.75], [3.931, 7.445, 7.763], [5.929, 3.717, 2.563], [4.638, 9.64, 10.642], [7.084, 7.155, 6.013], [10.15, 0.36, 9.096], [10.514, 8.815, 0.063]], "La": [[4.94, 10.12, 5.462], [8.012, 1.388, 5.604], [5.101, 7.577, 2.264], [3.391, 1.882, 5.062], [0.457, 6.326, 6.461], [1.78, 4.283, 9.111], [2.506, 10.361, 1.862], [10.0, 11.401, 2.452], [11.292, 10.18, 5.961], [7.944, 2.529, 0.059], [7.974, 6.394, 11.072], [9.047, 4.553, 3.848], [1.748, 3.686, 2.353], [10.998, 7.439, 3.065], [9.078, 3.943, 8.237]], "O": [[2.329, 10.703, 10.854], [0.461, 1.425, 9.449], [9.639, 3.206, 5.815], [2.688, 6.353, 4.379], [8.037, 8.041, 7.517], [7.456, 10.957, 3.981], [5.663, 8.672, 7.23], [0.906, 3.237, 0.091], [6.983, 4.661, 9.657], [3.57, 8.98, 3.528], [9.815, 9.544, 4.216], [9.429, 7.939, 9.987], [0.624, 5.791, 10.432], [5.203, 6.213, 8.729], [3.022, 1.677, 9.919], [3.895, 0.946, 7.238], [1.547, 0.488, 5.933], [0.608, 0.386, 1.526], [7.54, 4.368, 1.617], [2.827, 1.604, 1.298], [5.257, 10.908, 9.182], [8.931, 10.191, 8.474], [0.784, 8.368, 10.257], [4.811, 11.08, 0.702], [5.807, 6.358, 0.395], [4.621, 3.549, 8.916], [5.663, 5.605, 3.504], [6.612, 0.012, 7.104], [1.08, 10.524, 8.266], [3.208, 8.582, 6.213], [0.93, 8.486, 4.667], [10.842, 8.248, 7.279], [1.269, 5.906, 1.6], [10.926, 5.676, 4.506], [4.726, 0.271, 3.712], [10.412, 0.86, 7.15], [9.411, 4.379, 10.682], [10.584, 3.88, 2.181], [3.321, 8.771, 9.215], [11.135, 4.774, 7.931], [10.341, 0.909, 4.532], [6.802, 2.708, 7.421], [5.175, 6.3, 6.212], [2.523, 6.063, 7.588], [1.329, 2.826, 4.411], [7.563, 5.301, 6.696], [3.939, 3.634, 3.468], [4.635, 3.754, 0.591], [6.08, 1.717, 10.29], [8.063, 0.617, 1.462], [10.477, 10.7, 10.852], [6.294, 8.469, 4.588], [8.373, 7.092, 4.332], [6.547, 9.35, 2.034], [10.02, 6.646, 0.925], [1.477, 2.688, 7.224], [8.926, 1.788, 9.466], [3.548, 8.409, 0.596], [5.855, 1.894, 1.657], [6.367, 8.824, 10.158], [3.186, 5.831, 10.57], [7.058, 2.945, 4.042], [9.296, 9.052, 1.744], [0.77, 8.661, 1.375], [4.46, 3.758, 6.165]]}}, "structure_relaxed_by_dft": {"cubic_cell_side_angstrom": 11.382, "positions_angstrom": {"Al": [[1.763, 9.583, 9.556], [9.537, 8.458, 8.309], [2.591, 8.121, 4.665]], "Hf": [[4.14, 5.182, 4.819], [5.757, 4.547, 7.54], [2.011, 0.921, 7.98], [6.257, 0.006, 2.295], [1.86, 7.041, 0.044], [10.899, 4.87, 0.398], [7.997, 8.971, 3.493], [6.881, 9.71, 8.385], [4.433, 1.785, 0.097], [5.017, 5.06, 10.468], [1.329, 1.217, 11.235], [5.501, 1.426, 8.366], [11.347, 2.179, 5.764], [3.939, 7.421, 7.75], [5.872, 3.714, 2.575], [4.657, 9.593, 10.625], [7.059, 7.129, 6.004], [10.149, 0.367, 9.093], [10.494, 8.807, 0.07]], "La": [[4.959, 10.126, 5.473], [8.008, 1.379, 5.579], [5.083, 7.556, 2.296], [3.341, 1.879, 5.047], [0.477, 6.276, 6.434], [1.811, 4.225, 9.101], [2.551, 10.364, 1.885], [9.982, 11.373, 2.455], [11.23, 10.168, 5.968], [7.905, 2.569, 0.076], [7.945, 6.403, 11.031], [9.003, 4.556, 3.799], [1.696, 3.647, 2.332], [10.974, 7.46, 3.067], [9.047, 3.895, 8.216]], "O": [[2.317, 10.681, 10.832], [0.484, 1.45, 9.402], [9.589, 3.213, 5.766], [2.639, 6.382, 4.412], [8.057, 8.04, 7.468], [7.39, 10.929, 3.988], [5.681, 8.615, 7.222], [0.909, 3.224, 0.052], [6.957, 4.625, 9.686], [3.587, 8.983, 3.533], [9.758, 9.521, 4.237], [9.404, 7.954, 9.963], [0.631, 5.786, 10.375], [5.228, 6.2, 8.714], [3.032, 1.639, 9.867], [3.914, 0.883, 7.191], [1.518, 0.474, 5.923], [0.621, 0.414, 1.574], [7.493, 4.398, 1.645], [2.813, 1.581, 1.279], [5.273, 10.859, 9.171], [8.968, 10.169, 8.436], [0.771, 8.35, 10.225], [4.804, 11.059, 0.693], [5.786, 6.361, 0.414], [4.587, 3.547, 8.919], [5.61, 5.591, 3.547], [6.624, 11.366, 7.098], [1.04, 10.508, 8.272], [3.218, 8.583, 6.221], [0.944, 8.593, 4.598], [10.862, 8.198, 7.263], [1.271, 5.873, 1.572], [10.924, 5.655, 4.457], [4.664, 0.275, 3.679], [10.363, 0.918, 7.158], [9.393, 4.39, 10.621], [10.522, 3.837, 2.122], [3.323, 8.756, 9.199], [11.141, 4.677, 7.85], [10.314, 0.905, 4.548], [6.795, 2.689, 7.421], [5.163, 6.268, 6.208], [2.566, 6.004, 7.52], [1.293, 2.827, 4.404], [7.553, 5.295, 6.729], [3.887, 3.643, 3.466], [4.592, 3.752, 0.603], [6.07, 1.705, 10.27], [8.04, 0.64, 1.479], [10.513, 10.721, 10.864], [6.273, 8.447, 4.589], [8.331, 7.045, 4.288], [6.53, 9.33, 2.014], [10.003, 6.649, 0.91], [1.536, 2.661, 7.178], [8.918, 1.78, 9.495], [3.545, 8.391, 0.608], [5.828, 1.903, 1.651], [6.389, 8.77, 10.135], [3.193, 5.864, 10.503], [7.014, 2.923, 4.027], [9.277, 9.049, 1.746], [0.777, 8.647, 1.358], [4.45, 3.724, 6.153]]}}, "run_times": ["melt and quench on the learned potential PET-MAD-S 1.6 (with VASP's single points, to correct its pressure), 6 runs (97 to 102 atoms): 9,410 to 12,057 s each on 4 vCPUs (AMD EPYC).", "r²SCAN+rVV10 relaxation in VASP, 6 runs (97 to 102 atoms): 642 to 1,623 s each on 16 vCPUs (AMD EPYC, Intel Xeon).", "r²SCAN response to a field in VASP, 4 runs (97 to 102 atoms): 1,830 to 4,973 s each on 16 vCPUs (AMD EPYC).", "r²SCAN+rVV10 force constants in VASP, 4 runs (97 to 102 atoms): 1,244 to 1,667 s each on 16 vCPUs (AMD EPYC).", "r²SCAN+rVV10 elastic constants in VASP, 6 runs (97 to 102 atoms): 1,741 to 2,654 s each on 16 vCPUs (AMD EPYC, Intel Xeon).", "HSE06 levels in VASP, 4 runs (97 to 102 atoms): 216 to 763 s each on 16 vCPUs (AMD EPYC).", "r²SCAN optical spectrum in VASP, 4 runs (97 to 102 atoms): 923 to 2,416 s each on 16 vCPUs (AMD EPYC, Intel Xeon)."]}